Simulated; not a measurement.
{"formula": "Sr2CaTeO6", "space_group": "P2_1/c", "property": "band gap", "method": {"name": "HSE06, without phonons or spin–orbit coupling, but for the values that name the coupling", "program": "dft"}, "notes": ["The change that spin–orbit coupling makes to the gap is from HSE06 made self-consistent with it.", "Coordinates of k are in the reciprocal axes of the conventional cell."], "structure": {"cell": {"a": 5.794, "b": 5.858, "c": 10.038, "beta": 125.04}, "sites": [["Sr", "4e", 0.2579, 0.0366, 0.7498], ["Ca", "2a", 0, 0, 0], ["Te", "2d", 0.5, 0, 0.5], ["O", "4e", 0.1958, 0.0227, 0.2723], ["O", "4e", 0.2725, 0.6921, 0.0379], ["O", "4e", 0.3557, 0.2338, 0.0434]], "relaxed_in": "r²SCAN", "starting_structure": "a measured one from the Crystallography Open Database"}, "values": {"band_gap_eV": 5.39, "gap_type": "indirect", "valence_top_at": "zone-boundary point k = (0.5, 0, 0)", "conduction_bottom_at": "Γ", "least_direct_gap_eV": 5.48, "least_direct_gap_at": "Γ", "band_gap_with_spin_orbit_eV": 5.39, "least_direct_gap_with_spin_orbit_eV": 5.48}, "measured": ["Measured: band gap 3.75 eV (monoclinic double perovskite, ceramic, UV-vis diffuse reflectance)."], "ground_state": {"method": "r²SCAN", "program": "dft", "energy_above_hull_meV_per_atom": 0, "band_gap_eV": 4.33, "band_gap_with_spin_orbit_eV": 4.34, "magnetic_order": "none"}, "notes_on_the_results": {"on_the_method": {"known_error": "In our tests on crystals other than halides to which it gave 4 to 6 eV, HSE06 missed 14 measured band gaps by 0.4 eV on average, nearly always too narrow, and 28 edges of absorption by as much, either way."}}, "run_times": {"this_property": ["HSE06 single point with band energies, 2 runs (20 atoms): 27 s (18 k-points, bands at 1 k-point) and 97 s (24 k-points, bands at 3 k-points) on 16 vCPUs.", "HSE06+SOC single point with band energies (20 atoms, 18 k-points, bands at 1 k-point): 2.3 min on 32 vCPUs (AMD EPYC).", "Together these used 1.8 vCPU-hours."]}}